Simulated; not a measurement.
{"material": "amorphous SiO₂/largely crystalline HfO₂ with an oxide layer of 75% Mg and 25% Ca", "family": "dipole layers between amorphous silica and largely crystalline hafnia", "design": {"dopant": "Mg", "codopant": "Ca", "share": 25}, "added_cations_1e14_per_cm2": {"Ca": 1.81, "Mg": 5.44}, "method": "Learned potentials made this structure. NEP89 quenched the two films, and PET-MAD relaxed them, and then, with every mass set to 25 u, melted the middle of the stack at 5000 K, held it at 3200 K for 4.5 ps, cooled it to 1400 K in 9 ps and then to 100 K, and relaxed it. r²SCAN at 500 eV (PAW, Γ point, dipole correction) then relaxed it for up to 12 steps, towards 0.12 eV/Å. Atoms tagged 0 stayed where the potentials put them, and those tagged 2 moved as one body. The undoped stacks' and crystalline oxides' values were calculated beforehand in the DFT code, with the same PAW files. A threshold shift is the vacuum step of a blank, which is the same stack with a layer of HfO₂, less this stack's.", "check_against_measurements": "This method missed its check: for six elements, differences between mean shifts were 0.32 V off, where 0.25 was allowed and predicting no change gives 0.44. That supports a large change's direction, and not its size. The other quantities are unchecked. No measured shift was compared for Ca.", "limits": "There is no silicon channel, gate metal or fixed charge, and the layer was put at the interface by hand. The potentials have no explicit long-range electrostatics. PET-MAD's energies favour large dipoles more than r²SCAN's do, so it probably exaggerates differences between layers. The slab's free faces can set its gap. The melt's height is fixed by an assumed volume for each oxide, which the added thickness mostly repeats.", "note": "This is one small glass. Its step scatters from glass to glass by 0.6 to 1.2 V, depending on the layer, so only the mean of many is a prediction. A state's shares are as the DFT code divides it among the atoms, and another division would give other shares.", "zero_of_the_shifts": "The blank only adds HfO₂ to HfO₂, which should shift nothing, yet its vacuum step lies 0.26 ± 0.05 V from that of the stack with no layer, for an unknown cause. So the zero of these shifts is unsure by about that much, and those from the blank were mostly more negative than the measured ones.", "threshold_shift_of_all_cells_V": {"mean": -0.391, "standard_error": 0.074, "cells": 128, "mean_from_the_stack_with_no_layer": -0.126}, "r2SCAN": {"vacuum_step_hafnia_less_silica_eV": -0.993, "slab_gap_eV": 4.046, "highest_filled_state_shares": {"O": 0.93, "Si": 0.01, "Hf": 0.03, "Ca": 0.0, "Mg": 0.02}, "lowest_empty_state_shares": {"O": 0.44, "Si": 0.01, "Hf": 0.54, "Ca": 0.0, "Mg": 0.01}, "threshold_shift_V": -0.178, "largest_force_left_eV_per_angstrom": 0.27, "dopants": {"Ca": {"effective_coordination_number": 4.08, "oxygen_bond_angstrom": 2.323, "share_of_its_oxygens_on_Si": 0.7, "share_of_its_oxygens_on_Hf": 0.4}, "Mg": {"effective_coordination_number": 4.01, "oxygen_bond_angstrom": 2.002, "share_of_its_oxygens_on_Si": 0.57, "share_of_its_oxygens_on_Hf": 0.52}}, "Si_O_Si_bridges": 40, "oxygens_on_one_Si": 16, "O_O_bonds": 0}, "structure_from_the_learned_potentials": {"cell_angstrom": [10.5, 10.5, 28.0], "elements": "O O O O O Si Si O O O O O O O Si O O Si O O O Si Si Si Si O O Si O O O Si O Si O O O O O O O Si O O O Si O Si O O Si Si O O Si O Si O O Si Si O O O Si O Si O O Si O Si Hf Hf Hf Hf Hf O O O O Hf O O Hf O Hf Hf Hf O O O O Hf O Hf O O O O O O O O O O O O O O O Hf Hf O Hf O Hf O O O Hf O Hf O O O O Hf O Hf O Hf Hf Hf O O O O O O O O O Hf O Ca Mg O Ca Mg O O Mg O Mg O Mg O O Mg", "tags": "1110111100111110000111101000101100000110110110000100000100101100011000012121212121222121221112221112222122112112122122121111221111112122122122111111111111111111", "positions_angstrom": [[0.815, 3.488, 17.904], [2.426, 7.368, 10.412], [2.336, 4.466, 10.027], [6.349, 4.383, 5.835], [6.858, 9.04, 9.277], [3.248, 6.752, 11.705], [2.699, 3.033, 10.741], [3.781, 8.143, 12.568], [3.03, 7.819, 6.188], [0.044, 4.913, 8.566], [10.221, 0.324, 10.077], [6.608, 2.578, 12.767], [7.988, 10.235, 11.496], [7.288, 5.269, 11.509], [1.935, 3.55, 16.661], [4.617, 9.996, 6.356], [5.6, 1.878, 5.842], [1.66, 4.864, 8.622], [2.139, 3.711, 7.59], [4.697, 6.141, 11.244], [6.852, 7.787, 11.56], [7.242, 9.328, 15.014], [2.469, 8.743, 9.528], [7.954, 4.515, 6.1], [6.261, 6.352, 10.955], [3.749, 8.804, 8.537], [10.024, 2.492, 7.521], [2.183, 3.877, 5.969], [5.937, 2.557, 10.282], [4.959, 3.397, 7.915], [10.488, 9.87, 12.652], [10.226, 3.024, 11.435], [3.728, 3.622, 5.539], [8.817, 10.15, 6.236], [9.662, 0.844, 5.504], [1.021, 2.878, 5.374], [1.15, 9.013, 8.534], [5.415, 10.012, 11.267], [6.431, 6.438, 9.338], [2.187, 6.271, 8.027], [10.196, 4.354, 12.277], [3.918, 9.658, 11.939], [5.723, 0.973, 8.314], [9.594, 8.362, 9.96], [2.826, 9.828, 10.732], [6.803, 7.678, 8.387], [1.872, 5.429, 5.56], [10.202, 9.527, 9.018], [5.679, 7.827, 7.218], [1.204, 2.436, 11.103], [5.149, 3.364, 6.287], [10.038, 2.383, 5.894], [9.385, 9.998, 7.737], [8.171, 4.303, 7.715], [5.798, 0.552, 6.732], [3.507, 2.07, 9.666], [9.48, 3.697, 8.463], [8.848, 3.365, 5.354], [9.413, 1.751, 12.188], [4.233, 8.568, 7.023], [6.842, 9.275, 10.88], [9.214, 3.235, 10.044], [7.244, 10.468, 6.353], [8.555, 5.945, 5.583], [9.135, 7.288, 6.302], [3.558, 2.996, 12.091], [5.019, 2.247, 9.034], [8.223, 7.359, 7.661], [0.26, 7.228, 6.48], [1.817, 6.752, 6.516], [8.934, 8.699, 5.501], [9.6, 0.112, 11.572], [0.889, 1.554, 22.21], [4.572, 4.968, 18.509], [3.483, 3.304, 21.125], [0.047, 8.498, 18.359], [8.732, 6.804, 21.102], [4.277, 10.468, 16.703], [2.367, 5.053, 20.83], [10.233, 8.732, 16.502], [7.612, 5.055, 20.817], [10.019, 5.248, 18.474], [4.854, 3.308, 22.599], [7.296, 10.298, 22.635], [6.148, 1.552, 22.221], [8.935, 10.333, 18.916], [3.484, 6.806, 21.122], [7.548, 0.155, 17.484], [8.73, 10.304, 21.101], [2.041, 3.302, 22.646], [5.813, 9.03, 14.335], [0.975, 6.574, 18.087], [10.274, 7.023, 13.399], [6.149, 5.054, 22.219], [10.098, 3.304, 22.577], [0.893, 5.051, 22.212], [8.98, 1.697, 16.968], [8.58, 8.976, 14.262], [9.072, 4.96, 16.83], [4.894, 1.56, 20.64], [4.894, 8.554, 20.638], [7.297, 6.804, 22.633], [2.039, 6.804, 22.639], [3.469, 10.358, 19.056], [7.613, 8.553, 20.814], [10.141, 1.557, 20.62], [3.892, 3.164, 19.006], [8.894, 3.382, 18.999], [10.141, 8.558, 20.622], [1.434, 3.905, 15.171], [2.526, 2.026, 16.734], [6.15, 8.551, 22.217], [5.675, 3.756, 14.182], [7.297, 3.305, 22.635], [0.893, 8.555, 22.21], [3.882, 6.828, 18.955], [3.482, 10.307, 21.122], [4.853, 10.307, 22.594], [3.022, 4.774, 17.078], [2.038, 10.304, 22.643], [0.074, 8.673, 14.389], [9.113, 6.978, 18.974], [4.713, 1.35, 18.451], [4.383, 7.571, 16.509], [10.1, 6.805, 22.576], [4.853, 6.806, 22.598], [0.84, 0.14, 18.227], [4.488, 8.747, 18.237], [1.708, 7.211, 15.061], [2.507, 6.824, 16.727], [4.502, 2.34, 14.781], [7.752, 3.534, 17.073], [8.73, 3.305, 21.102], [10.214, 1.732, 18.511], [2.365, 1.556, 20.827], [10.141, 5.052, 20.624], [7.397, 3.363, 15.133], [2.368, 8.558, 20.829], [4.891, 5.059, 20.639], [2.314, 8.636, 17.664], [10.097, 10.31, 22.576], [7.612, 1.553, 20.824], [6.438, 1.926, 17.666], [2.198, 10.486, 16.732], [7.26, 8.908, 16.592], [2.409, 2.003, 13.915], [0.968, 5.512, 13.802], [7.136, 0.506, 15.185], [9.371, 6.682, 11.474], [7.982, 1.84, 13.968], [3.905, 0.345, 13.031], [6.236, 4.721, 17.651], [5.08, 1.693, 11.874], [2.43, 5.797, 12.604], [7.377, 3.407, 11.136], [5.986, 10.122, 18.667], [4.762, 7.42, 14.489], [1.542, 10.311, 14.939], [5.138, 5.57, 14.325], [5.021, 0.398, 14.84]]}, "structure_after_r2SCAN": {"cell_angstrom": [10.5, 10.5, 28.0], "elements": "O O O O O Si Si O O O O O O O Si O O Si O O O Si Si Si Si O O Si O O O Si O Si O O O O O O O Si O O O Si O Si O O Si Si O O Si O Si O O Si Si O O O Si O Si O O Si O Si Hf Hf Hf Hf Hf O O O O Hf O O Hf O Hf Hf Hf O O O O Hf O Hf O O O O O O O O O O O O O O O Hf Hf O Hf O Hf O O O Hf O Hf O O O O Hf O Hf O Hf Hf Hf O O O O O O O O O Hf O Ca Mg O Ca Mg O O Mg O Mg O Mg O O Mg", "tags": "1110111100111110000111101000101100000110110110000100000100101100011000012121212121222121221112221112222122112112122122121111221111112122122122111111111111111111", "positions_angstrom": [[0.434, 4.16, 17.701], [2.282, 7.489, 10.417], [2.382, 4.562, 10.012], [6.349, 4.383, 5.835], [6.798, 9.05, 9.257], [3.08, 6.948, 11.736], [2.854, 3.206, 10.766], [3.586, 8.366, 12.559], [3.03, 7.819, 6.188], [0.044, 4.913, 8.566], [10.255, 0.321, 10.064], [6.626, 2.621, 12.856], [7.914, 10.347, 11.362], [6.888, 5.236, 11.701], [1.685, 4.181, 16.602], [4.617, 9.996, 6.356], [5.6, 1.878, 5.842], [1.66, 4.864, 8.622], [2.139, 3.711, 7.59], [4.513, 6.382, 11.173], [6.793, 7.852, 11.557], [6.763, 9.683, 15.146], [2.451, 8.814, 9.502], [7.954, 4.515, 6.1], [6.105, 6.434, 10.995], [3.749, 8.804, 8.537], [10.024, 2.492, 7.521], [2.183, 3.877, 5.969], [6.116, 2.58, 10.242], [4.959, 3.397, 7.915], [10.23, 9.841, 12.639], [10.29, 3.088, 11.409], [3.728, 3.622, 5.539], [8.817, 10.15, 6.236], [9.662, 0.844, 5.504], [1.021, 2.878, 5.374], [1.15, 9.013, 8.534], [5.351, 10.08, 11.252], [6.478, 6.451, 9.398], [2.187, 6.271, 8.027], [10.099, 4.438, 12.208], [3.806, 9.854, 11.878], [5.723, 0.973, 8.314], [9.552, 8.369, 9.926], [2.772, 9.969, 10.627], [6.803, 7.678, 8.387], [1.872, 5.429, 5.56], [10.202, 9.527, 9.018], [5.679, 7.827, 7.218], [1.373, 2.625, 11.278], [5.149, 3.364, 6.287], [10.038, 2.383, 5.894], [9.385, 9.998, 7.737], [8.171, 4.303, 7.715], [5.798, 0.552, 6.732], [3.628, 2.145, 9.775], [9.48, 3.697, 8.463], [8.848, 3.365, 5.354], [9.509, 1.808, 12.067], [4.233, 8.568, 7.023], [6.772, 9.337, 10.85], [9.274, 3.255, 10.028], [7.244, 10.468, 6.353], [8.555, 5.945, 5.583], [9.135, 7.288, 6.302], [3.841, 3.396, 12.008], [5.119, 2.28, 9.052], [8.223, 7.359, 7.661], [0.26, 7.228, 6.48], [1.817, 6.752, 6.516], [8.934, 8.699, 5.501], [9.514, 0.212, 11.515], [0.451, 2.431, 21.995], [4.201, 5.898, 18.304], [3.045, 4.182, 20.91], [-0.236, 9.202, 18.228], [8.294, 7.681, 20.887], [3.951, 11.023, 16.5], [1.929, 5.93, 20.614], [9.888, 9.27, 16.384], [7.174, 5.932, 20.602], [9.616, 6.017, 18.268], [4.416, 4.186, 22.383], [6.858, 11.176, 22.42], [5.71, 2.43, 22.006], [8.435, 11.316, 18.731], [3.046, 7.683, 20.907], [6.985, 0.951, 17.363], [8.292, 11.181, 20.886], [1.603, 4.179, 22.431], [5.403, 9.45, 14.332], [0.653, 7.286, 18.033], [9.781, 7.077, 13.46], [5.711, 5.931, 22.003], [9.66, 4.181, 22.362], [0.455, 5.929, 21.997], [8.47, 2.499, 16.607], [8.063, 9.121, 14.439], [8.72, 5.739, 16.592], [4.456, 2.438, 20.424], [4.456, 9.432, 20.423], [6.859, 7.682, 22.418], [1.601, 7.682, 22.424], [3.056, 11.182, 18.82], [7.175, 9.431, 20.599], [9.703, 2.435, 20.405], [3.544, 4.11, 18.852], [8.464, 4.191, 18.752], [9.703, 9.435, 20.407], [1.197, 4.261, 15.074], [2.5, 2.769, 16.913], [5.712, 9.429, 22.002], [5.297, 4.181, 13.682], [6.859, 4.182, 22.42], [0.455, 9.432, 21.994], [3.448, 7.702, 18.804], [3.044, 11.184, 20.906], [4.415, 11.184, 22.378], [2.619, 5.533, 16.908], [1.6, 11.182, 22.427], [-0.453, 8.779, 14.331], [8.755, 7.772, 18.758], [4.221, 2.267, 18.268], [4.04, 8.034, 16.414], [9.662, 7.682, 22.361], [4.415, 7.683, 22.383], [0.364, 0.919, 17.986], [4.225, 9.561, 18.018], [1.322, 7.739, 14.891], [2.112, 7.563, 16.609], [4.26, 2.802, 14.583], [7.269, 4.428, 16.855], [8.292, 4.182, 20.887], [9.68, 2.48, 18.255], [1.927, 2.434, 20.612], [9.703, 5.93, 20.409], [6.883, 4.135, 14.965], [1.93, 9.435, 20.613], [4.453, 5.936, 20.424], [1.952, 9.386, 17.453], [9.659, 11.187, 22.36], [7.174, 2.431, 20.608], [5.955, 2.771, 17.414], [1.878, 11.263, 16.645], [6.542, 9.502, 16.781], [2.185, 2.5, 13.748], [0.692, 5.735, 13.759], [6.776, 0.878, 15.209], [9.224, 6.758, 11.41], [7.683, 2.418, 14.506], [3.75, 0.652, 12.832], [5.935, 5.677, 17.596], [5.218, 1.742, 11.824], [2.195, 5.999, 12.593], [7.463, 3.431, 11.288], [5.533, 11.073, 18.631], [4.478, 7.774, 14.46], [1.257, 11.296, 14.87], [4.744, 5.947, 14.1], [4.688, 0.862, 14.688]]}, "run_times": ["melt and quench of 2 cells with the learned potential PET-MAD, 64 runs (160 atoms): 2,763 to 6,867 s each on 4 vCPUs (AMD EPYC).", "r²SCAN relaxation, 128 runs (160 atoms): 96 to 1,149 s each on 16 vCPUs (AMD EPYC, Intel Xeon).", "HSE06 single point, 4 runs (160 atoms): 396 to 776 s each on 16 vCPUs (AMD EPYC, Intel Xeon)."]}